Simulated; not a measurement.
{"formula": "Sr3Ir4Sn4", "space_group": "I-43m", "property": "electric field gradients and quadrupole couplings", "method": {"name": "r²SCAN", "program": "dft", "known_error": "These runs use's own PAW data, which differ from the ground state's."}, "notes": ["The gradients are for atoms at rest. Vzz is the tensor's principal value of largest size. A coupling is the size of eQVzz/h, for the isotope's tabulated quadrupole moment Q (Stone, IAEA, INDC(NDS)-0833, 2021).", "Spin–orbit coupling is left out, which can move the gradients at and beside Ir and Sn. In our tests it moved some heavy elements' by next to nothing, and Bi's in Bi₂Se₃ by over half."], "caution": "Some of these results are doubtful; see the notes after them.", "structure": {"cell": {"a": 8.113}, "sites": [["Sr", "6b", 0, 0.5, 0.5], ["Ir", "8c", 0.1248, 0.1248, 0.1248], ["Sn", "8c", 0.3074, 0.3074, 0.3074]], "relaxed_in": "r²SCAN", "starting_structure": "a calculated one from the Materials Project"}, "values": {"sites": {"Sr": {"Vzz_1e21_V_per_m2": -13.5, "asymmetry": 0.0, "isotope": "87Sr", "quadrupole_coupling_size_MHz": 99.9, "highest_NQR_line_MHz": 16.6}, "Ir": {"Vzz_1e21_V_per_m2": -4.49, "asymmetry": 0.0, "Vzz_axis": "along ⟨111⟩ (towards a neighbouring Sn)", "isotope": "191Ir", "quadrupole_coupling_size_MHz": 88.7, "highest_NQR_line_MHz": 44.3}, "Sn": {"Vzz_1e21_V_per_m2": -20.4, "asymmetry": 0.0}}}, "ground_state": {"method": "r²SCAN", "program": "dft", "energy_above_hull_meV_per_atom": 0, "magnetic_order": "none"}, "notes_on_the_results": {"notes": ["Among the atoms of Ir, Vzz lies along 4 different directions.", "By Löwdin's projections in the DFT code, Ir's d orbitals hold 8.16 electrons, and dxy + dx²−y² − (dxz + dyz)/2 − dz² is +0.08, with z along the axis of Vzz. These counts move charge from anions to cations, so they compare only between sites with like neighbours, and to about 0.03 electron. A positive imbalance makes Vzz more positive, but uneven p orbitals, which aren't counted, often outweigh it.", "The gradient at Ir is less sure than the known error says.", "At Sr and Sn, a coarser mesh of k-points may change the gradient by up to a quarter, or by 0.04 × 10²¹ V/m² where it is small."]}, "run_times": {"this_property": ["r²SCAN single point with electric field gradients (11 atoms, 9×9×9 k-mesh): 72 s on 4 vCPUs (Intel Xeon).", "r²SCAN single point with electric field gradients on a coarser k-mesh as a check (11 atoms, 7×7×7 k-mesh): 50 s on 4 vCPUs (Intel Xeon).", "r²SCAN single point (11 atoms, 7×7×7 k-mesh): 22 s on 4 vCPUs (AMD EPYC).", "Together these used 9.6 vCPU-minutes."]}}